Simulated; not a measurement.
{"formula": "Li2MgSi", "space_group": "P-43m", "property": "point defect", "of": {"defect": "Al on Si's site"}, "method": {"name": "HSE06 supercell at one k-point, with the atoms held where r²SCAN left them after a search in PBEsol, and corrected for its size", "program": "VASP 6.6.1, with our DFT code for the band gap and the permittivities, and pydefect 0.10.1 for the correction"}, "notes": ["Only the nearest neighbours are listed, so longer bonds may be left out.", "A shallow level's depth isn't the hybrid's own, since the model takes its mass and permittivity from the study in r²SCAN.", "The remaining notes are on the crystal's structure and ground state.", "A real form can lie above another if it is made at high pressure or temperature. DFT can also misrank two forms, as r²SCAN puts rutile above anatase, and hcp Co above bcc."], "caution": "Some of these results are doubtful; see the notes after them.", "values": {"host_band_gap_eV": 0.49, "stable_charges": [0, -1], "transition_levels": [{"charges": "0/-1", "above_valence_band_eV": 0.0, "below_conduction_band_eV": 0.49, "kind": "shallow acceptor"}]}, "structure": {"cell": {"a": 6.348}, "sites": [["Li", "1a", 0, 0, 0], ["Li", "3d", 0.5, 0, 0], ["Li", "4e", 0.227, 0.227, 0.227], ["Mg", "1b", 0.5, 0.5, 0.5], ["Mg", "3c", 0, 0.5, 0.5], ["Si", "4e", 0.7526, 0.7526, 0.7526]], "relaxed_in": "r²SCAN", "starting_structure": "a calculated one from the Materials Project"}, "ground_state": {"method": "r²SCAN", "program": "our DFT code", "energy_above_hull_meV_per_atom": 7, "magnetic_order": "none"}, "notes_on_the_results": {"notes": ["Charges from +1 to −1 were calculated, in a supercell of 64 atoms whose images lie 11.0 Å apart. There, at one mean-value k-point, away from Γ, VASP relaxed nine defect structures with PBEsol, and then, with r²SCAN, the best at each charge that the defect held. A relaxation stops, often at its first step in the second functional, once it is predicted to gain under 4 meV more in the first or 8 meV in the second, and that gain is counted. One that runs out of steps may have up to 50 meV left. The size correction (after Kumagai and Oba) uses a static permittivity of 25, from our DFT code's perturbation theory with r²SCAN. That functional gives this crystal a direct gap of only 0.46 eV, so the permittivity is a rough one, from a coarse k-mesh that avoids the points of high symmetry.", "VASP then ran HSE06 on two of the defect's structures and on the perfect cell, with the atoms held. Those are the states that were stable in r²SCAN or might become so, and the hybrid hasn't tested any other charge. The valence-band top is the perfect cell's highest level, moved by r²SCAN's step from its k-point to the true top, and the gap of 0.5 eV is HSE06's by our DFT code.", "As the Fermi level rises through the gap, the defect's charge goes from 0 to −1. (0/−1) is shallow: no deeper state of its hole was found, and a hydrogen-like model with a calculated band mass of 0.27 free-electron masses binds it by under 0.01 eV. No positive state was found to be stable in the gap.", "Counting from the valence-band top, the study from r²SCAN's energies, in the same gap, has (0/−1) shallow, under 0.01 eV from the valence-band top by a hydrogen-like model.", "At a charge of −1, it has 10 Li at 2.77 to 3.29 Å and 4 Mg at 2.79 Å, where Si had 10 Li at 2.72 to 3.34 Å and 4 Mg at 2.76 Å.", "The remaining notes are on the crystal's structure and ground state.", "The crystal lies 7 meV per atom above another structure of this formula, one from our own calculations in space group P6_3mc.", "In r²SCAN, a gap as narrow as this crystal's is often half the real one, or less."], "on_the_method": {"known_error": "Only two deep acceptors' levels were checked, which were 0.06 and 0.13 eV deeper than measured."}}, "run_times": {"this_property": ["Our DFT code, r²SCAN single point (16 atoms, 54 k-points): 8 s on 4 vCPUs (AMD EPYC).", "Our DFT code, HSE06 single point with band energies (16 atoms, 54 k-points, bands at 2 k-points): 37 s on 16 vCPUs (AMD EPYC).", "Our DFT code, r²SCAN single point with band energies (16 atoms, 5×5×5 k-mesh, bands at 4 k-points): 8 s on 4 vCPUs (AMD EPYC).", "Our DFT code, r²SCAN DFPT permittivity and Born charges with their ground state (16 atoms, 32 k-points): 2.0 min on 4 vCPUs (AMD EPYC).", "Our DFT code, r²SCAN DFPT Γ-point phonons with their ground state (16 atoms, 32 k-points): 2.8 min on 16 vCPUs (AMD EPYC).", "pydefect, finite-size charge corrections, 10 runs: 1 to 3 s each on 4 vCPUs (AMD EPYC), summing to 24 s.", "Its runs, timed or not, include those on the perfect crystal, and the semilocal search for the defect's structures."]}}